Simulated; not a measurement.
{"formula": "BaZn2As2", "space_group": "Pnma", "property": "relaxed structure and ground state", "method": {"name": "r²SCAN", "program": "ABINIT 10.8.3", "in_general": "The crystal is relaxed with density functional theory in ABINIT, a plane-wave PAW code, using r²SCAN, a meta-GGA functional, with spin. DFT starts from a learned potential's guess (PET-MAD or PET-OMat) where that lies near the starting structure, and from the starting structure too where the guess goes far. A few collinear magnetic orders are tried wherever a moment survives, and the relaxation keeps the starting symmetry unless such an order lowers it. All this is at 0 K, for perfectly ordered crystals, without zero-point energy, spin–orbit coupling, a Hubbard U or long-range dispersion forces. ABINIT's PAW files are the JTH set, which was made with PBE."}, "values": {"volume_Å3_per_atom": 23.29, "density_g_per_cm3": 5.96, "formation_energy_eV_per_atom": -0.824, "band_gap_eV": 0.52, "least_direct_gap_eV": 0.52, "magnetic_order": "none"}, "structure": {"cell": {"a": 10.052, "b": 4.255, "c": 10.892}, "sites": [["Ba", "4c", 0.2474, 0.25, 0.3269], ["Zn", "4c", 0.0475, 0.25, 0.6174], ["Zn", "4c", 0.0996, 0.25, 0.0507], ["As", "4c", 0.3509, 0.25, 0.0405], ["As", "4c", 0.4789, 0.25, 0.6589]], "relaxed_in": "r²SCAN", "starting_structure": "a measured one from the Crystallography Open Database", "before_relaxation": {"space_group": "Pnma", "cell": {"a": 10.01, "b": 4.246, "c": 10.91}, "sites": [["Ba", "4c", 0.2465, 0.25, 0.3248], ["Zn", "4c", 0.0498, 0.25, 0.6154], ["Zn", "4c", 0.0964, 0.25, 0.05], ["As", "4c", 0.348, 0.25, 0.0386], ["As", "4c", 0.4792, 0.25, 0.6618]]}}, "measured": ["Measured at an unlisted temperature: a = 10.010 Å, b = 4.246 Å and c = 10.910 Å (Zeitschrift für Naturforschung B 33, 151, 1978; COD 7221354). The relaxed volume is 0.5% larger. In the measured cell, the relaxed fractional coordinates put every atom within 0.04 Å of its measured place."], "notes_on_the_results": {"notes": ["Relaxed BaZn₂As₂: space group Pnma, 20 atoms in the primitive cell, 23.29 Å³ per atom, 5.96 g/cm³", "Neighbours: Ba has 7 As at 3.29 to 3.61 Å and 3 Zn (1 at 3.36 and 2 at 3.58 Å) [2 more As at 4.24 to 4.30 Å]. Zn1 has 4 As (2 at 2.50, 1 at 2.53 and 1 at 2.62 Å) [ZnAs₄, with angles of 95, 115 and 116°]. Zn2 has 4 As (1 at 2.53, 2 at 2.56 and 1 at 2.59 Å) and 2 Zn at 3.12 Å [ZnAs₄ tetrahedron, angles 105 to 115°]. As1 has 4 Zn (2 at 2.50, 1 at 2.53 and 1 at 2.62 Å) and 3 Ba (1 at 3.29 and 2 at 3.30 Å). As2 has 4 Zn (1 at 2.53, 2 at 2.56 and 1 at 2.59 Å) and 4 Ba (2 at 3.48 and 2 at 3.61 Å).", "Formation energy: −0.824 eV per atom, from bcc Ba (space group Im-3m), hcp Zn (space group P6_3/mmc) and black As (space group Cmce, not its usual form).", "Magnetism: no moments survive from a start with parallel spins.", "Band gap (r²SCAN): 0.52 eV, direct, at Γ."]}, "run_times": {"this_calculation": ["ABINIT, r²SCAN single point, 3 runs (20 atoms): from 9.6 min (40 k-points) to 11 min (48 k-points) on 16 vCPUs, summing to 31 min.", "The learned potential PET-OMat, finite-difference Hessian to precondition DFT's relaxation (20 atoms): 8 s on 4 vCPUs (Intel Xeon).", "ABINIT, r²SCAN relaxation (20 atoms, 24 k-points, 4 steps): 19 min on 16 vCPUs (AMD EPYC).", "ABINIT, r²SCAN single point with band energies (20 atoms, 40 k-points, bands at 87 k-points): 21 min on 16 vCPUs (AMD EPYC).", "Together these used 19 vCPU-hours."]}}